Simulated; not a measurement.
{"material": "amorphous SiO₂/largely crystalline HfO₂ with an oxide layer of 50% La and 50% Li", "family": "dipole layers between amorphous silica and largely crystalline hafnia", "design": {"dopant": "La", "codopant": "Li", "share": 50}, "added_cations_1e14_per_cm2": {"La": 3.63, "Li": 3.63}, "method": "Learned potentials made this structure. NEP89 quenched the two films, and PET-MAD relaxed them, and then, with every mass set to 25 u, melted the middle of the stack at 5000 K, held it at 3200 K for 4.5 ps, cooled it to 1400 K in 9 ps and then to 100 K, and relaxed it. r²SCAN at 500 eV (PAW, Γ point, dipole correction) then relaxed it for up to 12 steps, towards 0.12 eV/Å. Atoms tagged 0 stayed where the potentials put them, and those tagged 2 moved as one body. The undoped stacks' and crystalline oxides' values were calculated beforehand in the DFT code, with the same PAW files. A threshold shift is the vacuum step of a blank, which is the same stack with a layer of HfO₂, less this stack's.", "check_against_measurements": "This method missed its check: for six elements, differences between mean shifts were 0.32 V off, where 0.25 was allowed and predicting no change gives 0.44. That supports a large change's direction, and not its size. The other quantities are unchecked. No measured shift was compared for Li.", "limits": "There is no silicon channel, gate metal or fixed charge, and the layer was put at the interface by hand. The potentials have no explicit long-range electrostatics. PET-MAD's energies favour large dipoles more than r²SCAN's do, so it probably exaggerates differences between layers. The slab's free faces can set its gap. The melt's height is fixed by an assumed volume for each oxide, which the added thickness mostly repeats.", "note": "This is one small glass. Its step scatters from glass to glass by 0.6 to 1.2 V, depending on the layer, so only the mean of many is a prediction. A state's shares are as the DFT code divides it among the atoms, and another division would give other shares.", "zero_of_the_shifts": "The blank only adds HfO₂ to HfO₂, which should shift nothing, yet its vacuum step lies 0.26 ± 0.05 V from that of the stack with no layer, for an unknown cause. So the zero of these shifts is unsure by about that much, and those from the blank were mostly more negative than the measured ones.", "threshold_shift_of_all_cells_V": {"mean": -0.989, "standard_error": 0.079, "cells": 128, "mean_from_the_stack_with_no_layer": -0.724}, "r2SCAN": {"vacuum_step_hafnia_less_silica_eV": -0.542, "slab_gap_eV": 4.086, "highest_filled_state_shares": {"O": 0.94, "Si": 0.0, "Hf": 0.04, "La": 0.01, "Li": 0.0}, "lowest_empty_state_shares": {"O": 0.39, "Si": 0.0, "Hf": 0.6, "La": 0.0, "Li": 0.0}, "threshold_shift_V": -1.354, "largest_force_left_eV_per_angstrom": 0.105, "dopants": {"La": {"effective_coordination_number": 5.04, "oxygen_bond_angstrom": 2.425, "share_of_its_oxygens_on_Si": 0.63, "share_of_its_oxygens_on_Hf": 0.58}, "Li": {"effective_coordination_number": 2.98, "oxygen_bond_angstrom": 1.983, "share_of_its_oxygens_on_Si": 0.55, "share_of_its_oxygens_on_Hf": 0.45}}, "Si_O_Si_bridges": 40, "oxygens_on_one_Si": 16, "O_O_bonds": 0}, "structure_from_the_learned_potentials": {"cell_angstrom": [10.5, 10.5, 29.0], "elements": "O O O O Si Si O Si Si Si Si O O Si O O O O Si O O O Si O O O Si Si O Si Si Si Si O O O O Si O O O Si O Si O O O O Si O O O O O O Si Si O Si O O O O O Si O O O O Si O O Hf O O O O O O O O O O O O O O Hf O Hf O Hf O O Hf O O O O O Hf Hf O Hf O O O O O Hf O Hf Hf Hf O Hf O Hf O Hf O O O O O O Hf Hf Hf O Hf O O O Hf Hf Hf O O O O Hf Hf O La Li La O O O O O O Li La O Li O La Li", "tags": "1110011010111111010010010010010001010111011110111000001101001110101001011121111211222112221122121211212122222221122212121212111222121121211211121111111111111111", "positions_angstrom": [[1.78, 1.271, 12.193], [0.971, 5.55, 13.526], [1.846, 1.151, 9.564], [1.158, 9.436, 7.514], [10.282, 9.322, 8.321], [7.64, 4.815, 11.665], [3.333, 10.031, 13.484], [3.871, 9.848, 6.829], [1.112, 1.906, 10.83], [7.702, 5.45, 6.78], [3.327, 0.484, 9.513], [4.636, 6.733, 11.39], [1.612, 3.446, 10.917], [0.031, 6.047, 12.315], [4.228, 1.233, 15.35], [6.692, 4.367, 12.832], [6.388, 6.367, 6.581], [6.47, 9.319, 12.624], [8.786, 3.986, 9.173], [4.925, 8.612, 6.659], [10.277, 4.49, 9.329], [4.45, 1.598, 9.15], [5.206, 7.167, 7.342], [1.312, 9.243, 12.008], [5.641, 7.363, 8.907], [8.546, 9.056, 5.741], [7.172, 3.839, 16.425], [4.771, 2.083, 7.637], [7.656, 3.997, 6.046], [1.177, 4.732, 10.054], [1.164, 9.407, 5.903], [3.706, 4.853, 8.237], [9.131, 0.048, 6.144], [4.87, 4.938, 9.393], [3.899, 6.18, 7.301], [8.015, 3.633, 10.542], [9.299, 10.493, 7.773], [7.564, 10.444, 12.053], [9.165, 9.963, 12.218], [8.324, 3.793, 17.644], [9.624, 7.906, 7.86], [2.492, 10.312, 12.188], [6.951, 5.357, 16.039], [10.276, 8.995, 11.567], [2.559, 9.731, 15.952], [0.422, 7.996, 5.494], [3.6, 10.277, 10.955], [7.039, 6.027, 10.756], [5.522, 6.262, 10.154], [3.931, 3.467, 7.405], [6.352, 2.299, 7.505], [4.395, 0.877, 6.594], [0.125, 0.099, 5.437], [2.744, 9.601, 5.644], [9.931, 7.552, 12.253], [3.793, 10.236, 15.005], [9.46, 7.758, 6.224], [0.994, 5.994, 11.015], [7.792, 2.586, 6.851], [8.871, 6.288, 6.004], [7.19, 0.059, 10.519], [7.796, 9.39, 14.934], [9.198, 5.081, 12.274], [8.246, 1.367, 5.861], [6.482, 8.807, 14.181], [8.867, 2.793, 8.062], [10.038, 1.784, 10.87], [2.251, 5.004, 8.936], [7.91, 5.144, 8.386], [1.34, 4.802, 14.97], [3.472, 9.816, 8.416], [10.304, 9.245, 9.937], [3.648, 2.746, 16.617], [5.597, 6.526, 19.063], [1.482, 9.506, 23.56], [0.271, 8.494, 15.867], [3.108, 5.943, 19.962], [10.372, 1.133, 15.066], [5.552, 9.051, 19.404], [6.724, 6.008, 23.563], [1.819, 7.658, 18.397], [0.06, 3.771, 15.071], [1.796, 7.756, 21.743], [9.539, 9.511, 23.51], [9.536, 6.016, 23.518], [8.377, 9.388, 19.931], [2.654, 2.613, 19.974], [5.576, 0.759, 23.132], [4.326, 4.266, 21.55], [8.168, 6.012, 22.041], [9.197, 0.843, 17.268], [3.887, 7.708, 19.152], [4.326, 0.759, 21.545], [7.052, 4.261, 21.747], [7.231, 7.724, 19.087], [7.051, 0.76, 21.747], [4.016, 7.563, 17.207], [4.282, 6.018, 23.508], [8.101, 5.928, 19.928], [7.486, 1.204, 13.052], [5.58, 4.26, 23.135], [5.146, 0.43, 19.55], [7.05, 7.76, 21.75], [9.263, 4.378, 19.434], [1.799, 0.759, 21.743], [9.578, 0.76, 21.557], [9.538, 2.51, 23.512], [6.725, 9.51, 23.563], [1.797, 4.262, 21.737], [2.914, 9.508, 22.027], [4.283, 9.511, 23.5], [1.888, 0.907, 19.083], [0.493, 10.342, 16.412], [0.334, 0.758, 23.138], [9.578, 4.262, 21.558], [5.576, 7.759, 23.136], [5.734, 3.06, 16.647], [0.334, 4.259, 23.139], [0.372, 5.752, 19.829], [0.332, 7.757, 23.141], [0.412, 9.946, 18.634], [1.48, 6.005, 23.561], [3.064, 9.744, 19.865], [1.481, 2.512, 23.554], [0.182, 1.907, 19.419], [3.297, 4.212, 17.875], [10.008, 2.719, 16.68], [2.917, 6.01, 22.03], [8.166, 9.51, 22.039], [4.284, 2.511, 23.499], [1.945, 4.414, 19.269], [6.725, 2.51, 23.559], [3.253, 7.021, 14.616], [6.849, 0.843, 18.619], [8.168, 2.51, 22.038], [0.151, 7.744, 19.42], [2.915, 2.511, 22.025], [0.313, 4.027, 18.029], [1.574, 1.639, 17.118], [9.579, 7.757, 21.557], [2.744, 3.949, 15.091], [2.266, 7.565, 16.215], [9.001, 0.77, 19.327], [4.326, 7.758, 21.547], [4.784, 5.814, 13.544], [8.591, 1.025, 9.711], [6.872, 0.666, 16.242], [7.013, 8.072, 17.198], [8.297, 2.606, 19.992], [6.485, 7.224, 14.23], [8.069, 2.759, 15.506], [3.951, 1.201, 18.174], [9.261, 7.399, 18.168], [4.967, 4.957, 19.817], [8.628, 7.239, 15.863], [5.243, 9.466, 15.078], [5.659, 6.668, 16.959], [1.143, 5.896, 16.123], [9.363, 2.317, 13.293], [5.624, 9.337, 10.78]]}, "structure_after_r2SCAN": {"cell_angstrom": [10.5, 10.5, 29.0], "elements": "O O O O Si Si O Si Si Si Si O O Si O O O O Si O O O Si O O O Si Si O Si Si Si Si O O O O Si O O O Si O Si O O O O Si O O O O O O Si Si O Si O O O O O Si O O O O Si O O Hf O O O O O O O O O O O O O O Hf O Hf O Hf O O Hf O O O O O Hf Hf O Hf O O O O O Hf O Hf Hf Hf O Hf O Hf O Hf O O O O O O Hf Hf Hf O Hf O O O Hf Hf Hf O O O O Hf Hf O La Li La O O O O O O Li La O Li O La Li", "tags": "1110011010111111010010010010010001010111011110111000001101001110101001011121111211222112221122121211212122222221122212121212111222121121211211121111111111111111", "positions_angstrom": [[1.794, 1.332, 12.178], [0.979, 5.668, 13.493], [1.855, 1.198, 9.554], [1.158, 9.436, 7.514], [10.282, 9.322, 8.321], [7.657, 4.872, 11.646], [3.35, 10.132, 13.478], [3.871, 9.848, 6.829], [1.12, 1.96, 10.82], [7.702, 5.45, 6.78], [3.32, 0.496, 9.505], [4.647, 6.728, 11.403], [1.597, 3.507, 10.94], [0.039, 6.131, 12.275], [4.223, 1.405, 15.313], [6.738, 4.451, 12.842], [6.388, 6.367, 6.581], [6.461, 9.484, 12.622], [8.786, 3.986, 9.173], [4.925, 8.612, 6.659], [10.274, 4.506, 9.313], [4.45, 1.598, 9.15], [5.206, 7.167, 7.342], [1.306, 9.311, 12.022], [5.641, 7.363, 8.907], [8.546, 9.056, 5.741], [7.164, 4.01, 16.405], [4.771, 2.083, 7.637], [7.656, 3.997, 6.046], [1.164, 4.774, 10.047], [1.164, 9.407, 5.903], [3.706, 4.853, 8.237], [9.131, 0.048, 6.144], [4.875, 4.944, 9.388], [3.899, 6.18, 7.301], [8.012, 3.665, 10.547], [9.299, 10.493, 7.773], [7.582, 10.569, 12.029], [9.168, 10.046, 12.208], [8.32, 4.011, 17.616], [9.624, 7.906, 7.86], [2.496, 10.372, 12.185], [6.91, 5.517, 15.99], [10.272, 9.07, 11.566], [2.572, 9.9, 15.942], [0.422, 7.996, 5.494], [3.586, 10.297, 10.946], [7.05, 6.06, 10.722], [5.518, 6.272, 10.155], [3.931, 3.467, 7.405], [6.352, 2.299, 7.505], [4.395, 0.877, 6.594], [0.125, 0.099, 5.437], [2.744, 9.601, 5.644], [9.919, 7.624, 12.228], [3.804, 10.398, 14.992], [9.46, 7.758, 6.224], [0.989, 6.068, 10.966], [7.792, 2.586, 6.851], [8.871, 6.288, 6.004], [7.215, 0.142, 10.49], [7.802, 9.552, 14.919], [9.226, 5.144, 12.218], [8.246, 1.367, 5.861], [6.483, 8.968, 14.176], [8.867, 2.793, 8.062], [10.049, 1.84, 10.835], [2.251, 5.004, 8.936], [7.91, 5.144, 8.386], [1.357, 4.958, 14.952], [3.472, 9.816, 8.416], [10.312, 9.28, 9.933], [3.639, 2.901, 16.614], [5.592, 6.722, 19.047], [1.468, 9.704, 23.54], [0.279, 8.671, 15.832], [3.106, 6.131, 19.935], [10.376, 1.286, 15.053], [5.547, 9.243, 19.385], [6.711, 6.206, 23.542], [1.81, 7.834, 18.373], [0.091, 3.915, 15.069], [1.783, 7.954, 21.723], [9.526, 9.709, 23.49], [9.523, 6.213, 23.497], [8.361, 9.581, 19.912], [2.637, 2.804, 19.949], [5.564, 0.956, 23.111], [4.313, 4.464, 21.53], [8.155, 6.21, 22.021], [9.193, 1.023, 17.253], [3.874, 7.903, 19.125], [4.313, 0.956, 21.525], [7.039, 4.458, 21.727], [7.223, 7.913, 19.071], [7.038, 0.958, 21.726], [4.027, 7.779, 17.186], [4.269, 6.216, 23.488], [8.093, 6.118, 19.912], [7.524, 1.346, 13.004], [5.567, 4.458, 23.114], [5.139, 0.614, 19.541], [7.037, 7.958, 21.729], [9.252, 4.575, 19.413], [1.786, 0.956, 21.723], [9.565, 0.958, 21.536], [9.525, 2.708, 23.492], [6.712, 9.708, 23.543], [1.784, 4.46, 21.717], [2.901, 9.706, 22.007], [4.27, 9.709, 23.48], [1.875, 1.097, 19.068], [0.499, 10.507, 16.404], [0.321, 0.956, 23.118], [9.564, 4.46, 21.538], [5.563, 7.957, 23.115], [5.738, 3.216, 16.638], [0.321, 4.457, 23.118], [0.373, 5.946, 19.827], [0.318, 7.955, 23.121], [0.417, 10.12, 18.624], [1.467, 6.203, 23.541], [3.059, 9.936, 19.847], [1.468, 2.71, 23.534], [0.157, 2.098, 19.37], [3.292, 4.386, 17.846], [10.016, 2.892, 16.685], [2.904, 6.208, 22.009], [8.153, 9.708, 22.019], [4.27, 2.709, 23.479], [1.942, 4.61, 19.24], [6.712, 2.708, 23.538], [3.266, 7.141, 14.617], [6.835, 1.017, 18.596], [8.155, 2.708, 22.017], [0.146, 7.93, 19.409], [2.902, 2.709, 22.005], [0.308, 4.231, 18.013], [1.578, 1.834, 17.101], [9.566, 7.955, 21.537], [2.756, 4.106, 15.072], [2.276, 7.732, 16.189], [8.967, 0.964, 19.308], [4.313, 7.956, 21.527], [4.834, 5.886, 13.61], [8.65, 1.043, 9.68], [6.861, 0.849, 16.222], [7.004, 8.247, 17.181], [8.277, 2.804, 19.969], [6.494, 7.389, 14.2], [8.069, 2.928, 15.494], [3.947, 1.377, 18.156], [9.262, 7.572, 18.153], [4.922, 5.162, 19.782], [8.631, 7.412, 15.856], [5.254, 9.632, 15.08], [5.65, 6.865, 16.944], [1.139, 6.065, 16.086], [9.388, 2.458, 13.281], [5.658, 9.417, 10.811]]}, "run_times": ["melt and quench of 2 cells with the learned potential PET-MAD, 64 runs (160 atoms): 3,018 to 5,734 s each on 4 vCPUs (AMD EPYC, Intel Xeon).", "r²SCAN relaxation, 128 runs (160 atoms): 147 to 932 s each on 16 vCPUs (AMD EPYC, Intel Xeon).", "HSE06 single point, 4 runs (160 atoms): 391 to 880 s each on 16 vCPUs (AMD EPYC, Intel Xeon)."]}